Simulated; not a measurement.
{"material": "amorphous Si₄₇N₄₃O₁₀ at 2.589 g/cm³", "nominal_atomic_percent": {"N": 43.0, "O": 10.0, "Si": 47.0}, "how_its_cells_were_made": "Learned potentials (NEPs) cooled 6 melts of about 100 atoms (starting temperature 4200 to 4600 K) at 7.4 to 32 K/ps, at the stated density. Of several coolings of each, the amorphous one of lowest energy was annealed by the learned potential PET-MAD. The amorphous ones were 4 from NEP89 and 2 from the NEP fitted to PBEsol. VASP, in r²SCAN+rVV10 without spin, then relaxed each glass's atoms at 0 K. Springs hindered gas molecules from forming while it was hot. The density is an input. So fast a quench leaves far more dangling bonds than a real film has, and the composition may really crystallise or unmix.", "cell": "Number 3 of 6. One cell's values scatter about the glass's.", "atoms_in_the_cell": {"N": 42, "O": 10, "Si": 46}, "structure": {"method": "A learned potential's quench, last relaxed in r²SCAN+rVV10 by our DFT code.", "cubic_cell_side_angstrom": 10.938, "positions_angstrom": {"N": [[4.89, 6.04, 1.14], [3.91, 7.11, 5.77], [0.34, 4.92, 10.66], [10.67, 2.33, 0.25], [4.15, 10.45, 3.86], [5.07, 1.05, 6.3], [6.58, 3.83, 2.39], [7.02, 10.71, 7.92], [1.74, 7.76, 7.83], [9.07, 9.27, 9.37], [9.14, 4.12, 3.92], [2.25, 5.68, 3.85], [9.01, 8.85, 1.21], [5.1, 1.29, 9.32], [2.71, 5.48, 9.04], [4.93, 1.21, 1.32], [4.14, 8.37, 8.29], [9.06, 4.03, 1.26], [8.89, 4.37, 6.63], [6.76, 10.27, 5.17], [3.59, 7.9, 2.74], [8.94, 9.01, 6.54], [3.37, 7.87, 10.55], [6.65, 3.19, 5.12], [0.64, 3.87, 2.46], [6.41, 8.11, 6.94], [2.06, 1.48, 1.47], [9.08, 3.93, 9.34], [7.07, 10.71, 10.77], [2.05, 6.1, 1.25], [0.15, 10.53, 0.08], [8.43, 6.62, 8.17], [7.06, 2.63, 10.73], [6.78, 10.38, 2.51], [0.07, 5.57, 8.16], [9.04, 1.12, 9.33], [10.29, 6.37, 1.99], [3.58, 3.79, 2.05], [5.01, 5.63, 3.94], [0.16, 7.64, 10.39], [7.03, 2.62, 7.82], [6.31, 5.38, 6.74]], "O": [[6.51, 8.14, 0.62], [6.01, 6.7, 9.37], [9.18, 10.19, 4.15], [7.24, 5.44, 0.24], [1.74, 9.79, 2.44], [8.02, 1.57, 3.58], [10.89, 0.94, 2.48], [2.2, 8.77, 4.96], [3.92, 2.96, 4.78], [10.87, 2.72, 5.8]], "Si": [[10.1, 4.12, 5.41], [9.35, 5.13, 8.11], [5.97, 1.19, 7.79], [10.01, 3.83, 10.79], [2.88, 9.28, 3.5], [2.03, 7.5, 6.11], [7.75, 10.89, 3.86], [4.22, 9.26, 9.83], [10.68, 1.07, 10.03], [1.43, 2.18, 6.36], [2.14, 4.77, 2.39], [9.28, 8.16, 8.03], [7.32, 9.57, 6.63], [7.33, 9.53, 1.07], [6.15, 6.62, 0.09], [1.45, 2.19, 8.74], [3.53, 2.28, 1.07], [5.31, 0.45, 2.85], [3.66, 2.36, 9.63], [10.12, 9.07, 10.77], [8.04, 2.58, 9.24], [7.22, 3.86, 6.6], [9.79, 8.89, 4.99], [3.46, 7.06, 1.14], [9.99, 4.68, 2.51], [0.55, 2.3, 1.76], [4.75, 8.46, 6.7], [7.42, 3.94, 0.88], [6.74, 6.67, 7.87], [3.17, 3.8, 6.08], [4.87, 5.41, 5.73], [7.64, 3.19, 3.7], [3.67, 6.69, 3.96], [6.02, 1.19, 10.85], [1.36, 5.38, 5.35], [5.07, 4.76, 2.41], [1.04, 0.04, 1.58], [5.01, 10.44, 5.42], [9.13, 7.6, 2.48], [5.29, 2.09, 4.89], [8.05, 10.65, 9.32], [1.19, 4.61, 9.16], [0.48, 6.37, 0.61], [3.02, 7.2, 8.95], [0.28, 7.27, 8.58], [4.02, 4.37, 8.5]]}}, "density": {"method": "It's an input.", "g_per_cm3": 2.59}, "pressure": {"method": "The static pressure at that density, in r²SCAN+rVV10 by our DFT code.", "known_error": "It was within 1.5 GPa of VASP's in 19 films. It depends on the quench, and isn't a prediction of a deposited film's stress.", "gpa": -4.9}, "thermal_conductivity": {"method": "Calculated by the harmonic theory of Allen and Feldman, in r²SCAN+rVV10 without spin, by our plane-wave PAW DFT code. That relaxed the cell's atoms again at its volume, to 0.003 eV/Å, and found its force constants by perturbation theory, at 500 eV and the k-point (¼, ¼, ¼). They were interpolated to 4×4×4 wavevectors, with the long-ranged forces of the Born charges. A mode's diffusivity sums its couplings to the others by the heat flux, and we gave that sum's delta function a Gaussian's standard deviation of 1.6 meV, which is four spacings of the lower half of the modes. The modes have Bose–Einstein statistics, and the structure is frozen at every temperature. Anharmonicity, the long free paths of sound waves, any electrons' heat and a film's interfaces are left out.", "known_error": "It failed its check, and can read far too low. For 17 films of silicon nitride, silicon and carbon at room temperature, it gave a median 0.7 of the measured value, and 0.4 to 1.0 for eight in ten. It told them apart no better than one constant does. Hydrogenated silicon came out at a third of the measured value, and a bulk diamond-like carbon at under a tenth. Three carbon films read 0.8 to 1.5 at room temperature, and 0.4 to 0.9 at 100 K.", "cautions": ["Some of these results are doubtful; see the notes after them."], "at_300_k_w_per_m_k": 1.07, "along_x_y_and_z_at_300_k_w_per_m_k": [0.978, 1.08, 1.15], "by_temperature_w_per_m_k": {"100 K": 0.414, "150 K": 0.655, "200 K": 0.837, "250 K": 0.971, "300 K": 1.07, "400 K": 1.2, "500 K": 1.28, "600 K": 1.33}, "notes_on_the_results": {"cautions": ["In this cell, halving or doubling the Gaussian changes the value at 100 K by 14%."]}}, "dielectric_response": {"method": "Perturbation theory in r²SCAN+rVV10 by our DFT code, on a shifted 2×2×2 mesh, with the ions' part from the harmonic modes at Γ. One soft mode can dominate that part in a cell.", "known_error": "These weren't checked against measurements, and defect levels in a quenched cell's gap can inflate them. In 16 cells the electronic constant was a median 7% above that of a method in VASP, and the static one 11%.", "electronic_dielectric_constant": 4.66, "static_dielectric_constant": 8.16, "mean_born_charges_e": {"N": -2.53, "O": -2.12, "Si": 2.77}}, "run_times": ["r²SCAN+rVV10 relaxation, perturbation theory with a field and Allen–Feldman sums in our DFT code (98 atoms): 908 s on 16 vCPUs (Intel Xeon)."]}